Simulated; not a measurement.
{"formula": "CaSnSe3", "space_group": "R-3", "property": "Mössbauer parameters", "of": {"nucleus": "119Sn"}, "method": {"name": "r²SCAN+rVV10", "program": "dft", "known_error": "In our tests its isomer shifts missed 27 measured ones by 0.12 mm/s on average, and its splittings were typically a quarter off, and too large for tin(II)."}, "notes": ["The parameters are for atoms at rest. Velocities are for the γ ray of 23.87 keV. The splitting has the sign of eQVzz, for the excited level's tabulated quadrupole moment Q of −132 mb (Stone, IAEA, INDC(NDS)-0833, 2021).", "The isomer shift is against CaSnO₃ or SnO₂, from the density at the nucleus by a straight line that is fitted to the measured shifts of 27 sites. How well it ranks similar crystals hasn't been tested.", "Spin–orbit coupling is left out, which can move the gradients at and beside Sn. In our tests it moved some heavy elements' by next to nothing, and Bi's in Bi₂Se₃ by over half.", "The remaining notes are on the crystal's structure and ground state.", "The gap in r²SCAN+rVV10 is typically 20 to 30% too narrow, by our tests."], "structure": {"cell": {"a": 6.995, "c": 19.361}, "sites": [["Ca", "6c", 0, 0, 0.1437], ["Sn", "6c", 0, 0, 0.3416], ["Se", "18f", 0.0166, 0.3792, 0.9201]], "relaxed_in": "r²SCAN+rVV10", "starting_structure": "a calculated one from the Alexandria database"}, "values": {"sites": {"Sn": {"isomer_shift_mm_per_s": 1.37, "quadrupole_splitting_mm_per_s": -0.01, "Vzz_1e21_V_per_m2": 0.09, "asymmetry": 0, "Vzz_axis": "along c"}}}, "ground_state": {"method": "r²SCAN+rVV10", "program": "dft", "energy_above_hull_meV_per_atom": 110, "magnetic_order": "none"}, "notes_on_the_results": {"notes": ["By Löwdin's projections, Sn's valence shell holds 1.24 s and 2.02 p electrons, of which the p orbital along the axis of Vzz holds 0.68 electrons, and the two across it 0.67 each on average. These counts move charge from anions to cations, so they compare only between sites with like neighbours, and to about 0.03 electron. In our tests an imbalance of under 0.2 electron followed the gradient poorly. In a few test crystals an s electron was worth about +3.6 mm/s of shift, and a p electron −0.4."]}, "run_times": {"this_property": ["r²SCAN+rVV10 single point with electric field gradients (10 atoms, 162 k-points): 25 s on 4 vCPUs (AMD EPYC).", "r²SCAN+rVV10 single point (10 atoms, 162 k-points): 33 s on 4 vCPUs (AMD EPYC).", "Together these used 3.9 vCPU-minutes."]}}